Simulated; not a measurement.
{"formula": "SrLaMgTaO6", "space_group": "Pc", "property": "point defect", "of": {"defect": "Ti on Ta's site"}, "method": {"name": "r²SCAN supercell at one k-point, searched from several starting structures in PBEsol, corrected for its size, and set against HSE06's band edges", "program": "VASP 6.6.1, with our DFT code for the band edges and the permittivity, and pydefect 0.10.1 for the correction", "known_error": "Twenty-four acceptors' levels were 0.26 eV from measured ones on average, and mostly too deep, and localised holes were up to 0.8 eV too deep; formation energies were 0.5 eV off for Schottky and Frenkel pairs, nearly all in halides, and a like calculation of neutral oxygen vacancies was 0.8 eV off."}, "notes": ["Charges from +3 to −2 were calculated, in a supercell of 80 atoms whose images lie 11.3 Å apart. There, at one mean-value k-point, away from Γ, VASP relaxed 21 defect structures with PBEsol, and then, with r²SCAN, the best at each charge that the defect held. A relaxation stops, often at its first step in the second functional, once it is predicted to gain under 4 meV more in the first or 8 meV in the second, and that gain is counted. One that runs out of steps may have up to 50 meV left. The size correction (after Kumagai and Oba) uses a static permittivity of 23 to 25 by axis.", "The remaining notes are on the crystal's structure and ground state.", "In a wide-gap oxide of Ti, V, Nb, Ta, Mo or W, the gap in r²SCAN is typically 0 to 15% below the measured edge of absorption, by our tests."], "caution": "Some of these results are doubtful; see the notes after them.", "structure": {"cell": {"a": 5.629, "b": 5.666, "c": 9.751, "beta": 125.24}, "sites": [["Sr", "2a", 0, 0.2248, 0], ["La", "2a", 0.4856, 0.2854, 0.4982], ["Mg", "2a", 0.2448, 0.248, 0.7501], ["Ta", "2a", 0.7448, 0.247, 0.2497], ["O", "2a", 0.0004, 0.4804, 0.7882], ["O", "2a", 0.068, 0.0427, 0.2914], ["O", "2a", 0.4407, 0.4652, 0.2169], ["O", "2a", 0.5013, 0.0345, 0.7092], ["O", "2a", 0.5651, 0.2691, 0.0067], ["O", "2a", 0.9074, 0.2355, 0.4943]], "relaxed_in": "r²SCAN", "starting_structure": "a calculated one from the Materials Project"}, "values": {"host_band_gap_eV": 5.8, "stable_charges": [1, 0, -1, -2], "transition_levels": [{"charges": "+1/0", "above_valence_band_eV": null, "below_conduction_band_eV": null}, {"charges": "0/-1", "above_valence_band_eV": 1.2, "below_conduction_band_eV": 4.6, "kind": "hole localised at the defect"}, {"charges": "-1/-2", "above_valence_band_eV": 5.17, "below_conduction_band_eV": 0.63}], "formation_energy_with_fermi_level_at_valence_band_top_eV": {"+1": 0.41, "0": 1.25, "-1": 2.45, "-2": 7.62}, "formation_energy_with_fermi_level_in_mid_gap_eV": -0.45, "growth_for_these_energies": {"favours_the_defect": "most", "chemical_potentials_from_elements_at_0_K_eV": {"Ti": -9.11, "Ta": -10.06}, "in_equilibrium_with": ["O₂ gas at 1000 K and 1 bar", "solid Sr₃MgTa₂O₉ from our own calculations", "solid La₂O₃ from the Materials Project", "solid MgO from the Materials Project", "solid La₂MgTiO₆ from the Materials Project"]}, "unpaired_electrons": {"+1": 0, "0": 1, "-1": 0, "-2": 1}, "capture_of_a_carrier": {"charge_before": 0, "captures": "electron", "zero_phonon_line_eV": 4.6, "relaxation_energy_eV": 1.09, "mean_phonon_energy_meV": 54, "huang_rhys_factor": 20.2, "classical_barrier_to_nonradiative_capture_eV": 2.84, "emission_peak_if_radiative_eV": 3.52, "emission_width_at_300_K_eV": 0.65}}, "ground_state": {"method": "r²SCAN", "program": "our DFT code", "energy_above_hull_meV_per_atom": 0, "magnetic_order": "none"}, "notes_on_the_results": {"notes": ["Aligned by the mean electrostatic potential, HSE06's valence-band top lies 0.75 eV below r²SCAN's, and its conduction-band bottom 0.41 eV above r²SCAN's, whose gap is 4.65 eV with the supercell's settings. These values leave out spin–orbit coupling, which narrows the ground state's gap by 0.04 eV. Unless it is said below, a deep level stays put while those edges move, so its depth changes by that edge's shift.", "The level (+1/0) isn't settled, since if the localised hole comes out too deep, it comes out too near the valence band. The crossing (+1/−1) doesn't depend on that, and lies 1.02 eV above the valence-band top. At the level (0/−1) the hole is localised on a single O (one with 2 La, 1 Mg, 2 Sr and 1 Ti neighbours). Its energy is taken from the orbital that it empties, in the distorted cell with that orbital filled, since r²SCAN would spread it out, and moves with the valence-band top from r²SCAN to HSE06.", "At a charge of −1, it has 6 O at 1.95 to 1.99 Å, where Ta had 6 O at 1.97 to 2.00 Å. At a charge of −2, with one unpaired electron and 85% of the atoms' spin on one Ti, it has 6 O at 2.00 to 2.06 Å, where Ta had 6 O at 1.97 to 2.00 Å. At a charge of +1, it has 6 O at 1.84 to 2.12 Å, where Ta had 6 O at 1.97 to 2.00 Å, and lies 0.3 Å off the site, and one O atom has moved 1.0 Å off its site, and two O have formed a bond of 1.52 Å. At a charge of 0 the defect has the localised hole. 63% of its orbital is on one O, with 16% on another O nearby. The first O's bond to Ti, of 1.95 Å, lengthens by 0.16 Å, its bond to Mg, of 2.07 Å, lengthens by 0.02 Å, its 2 bonds to Sr, of 2.48 to 3.05 Å, lengthen by between 0.01 and 0.05 Å, and its 2 bonds to La, of 2.48 to 3.05 Å, change by between −0.07 and +0.18 Å.", "At a charge of 0 the defect can capture an electron from the conduction-band bottom, which frees 4.60 eV. The atoms then move, by 2.5 amu^½ Å in mass-weighted distance, and give 1.09 eV to phonons, so the emission peaks at 3.52 eV. Of that relaxation, 0.39 eV is the correction for the cell's size, mostly for the ions' polarisation beyond it. The motion and its forces are only those within the cell. By the forces that set off that motion, the phonons' mean energy is 54 meV, and so the Huang–Rhys factor is 20. That makes the band 0.57 eV wide at half its height in the cold, and 0.65 eV at 300 K. The two states' parabolas cross 2.8 eV up, which is the classical barrier to capture without light. Any error in HSE06's gap passes into these energies. Stiff modes rule the phonons' mean energy, so the Huang–Rhys factor is a lower bound. This isn't the light of a transition within Ti's own d or f shells, which wasn't calculated. The electron is taken from its band's edge, though by this method it first traps itself in this crystal, by 0.68 eV, which would lower the zero-phonon line by as much. In our tests in GaN, this method's emission peaks were 0.15 to 0.9 eV too low.", "Where Ti has a partly filled d or f shell, its levels are less sure, since r²SCAN misplaces such a shell. Much of the conduction-band bottom lies on La, whose 4f levels r²SCAN misplaces, so the defect's levels are less sure than usual.", "By this method a hole also traps itself in the perfect crystal, by 0.72 eV, so no more than the rest of its depth binds it to the defect.", "These numbers aren't settled, and are only for information. Counted from the valence-band top, the runs put the level (+1/0) at 0.84 eV.", "O₂ is taken as no richer than at 1000 K and 1 bar, and all else is at 0 K. With the Fermi level less than 3.35 eV below the conduction-band bottom its energy is below zero, so it would form until it had pushed the Fermi level back.", "By this method, the last electron at a charge of −2 is bound hardly more deeply, if at all, than one that traps itself in the perfect crystal, which gains 0.68 eV with its self-interaction avoided. So it may belong or pass to the host, and that charge may not be stable. The charge 0 is stable by only 0.18 eV, which is within this method's error, so it may not be stable at all. This Ti has no valence electron left to give once the defect's charge is −1, so at +1 the further holes are on the host's atoms. Only the nearest neighbours are listed, so longer bonds may be left out. In such a compound of Ta, HSE06's gap may be too wide as well as too narrow, and the levels' depths err with it. The edges' error also passes into the formation energies of charged states, and of those with a shallow or localised carrier."]}, "run_times": {"this_property": ["Our DFT code, r²SCAN single point (20 atoms, 36 k-points): 13 s on 4 vCPUs (Intel Xeon).", "Our DFT code, HSE06 single point with band energies (20 atoms, 24 k-points, bands at 2 k-points): 91 s on 16 vCPUs (AMD EPYC).", "Our DFT code, r²SCAN single point with band energies (20 atoms, 80 k-points, bands at 4 k-points): 25 s on 4 vCPUs (Intel Xeon).", "Our DFT code, r²SCAN DFPT Γ-point phonons, permittivity and Born charges with their ground state (20 atoms, 36 k-points, further k-points of its own for the field's response): 65 s on 16 vCPUs (AMD EPYC).", "pydefect, finite-size charge corrections, 31 runs: 2 to 4 s each on 4 vCPUs, summing to 73 s.", "Its runs, timed or not, include those on the perfect crystal, and any on an element, but not those behind its hull of competing phases."]}}